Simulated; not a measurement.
{"formula": "Hf3CoAl3Ge2", "space_group": "P-62m", "property": "magnetic ground state among collinear orders", "method": {"name": "r²SCAN", "program": "dft", "known_error": "On metals of V to Ni other than oxides and halides in our tests, it told rightly whether a magnet has a net moment or is an antiferromagnet in 82 of 96, made strong magnets' net moments 14% too large on average, and gave moments to 13 of 22 that have no magnetic order. Its competing phases and elements may have used any of our builds. Put on one zero, their energies agreed within 0.13 meV per atom in nine of ten, but about one magnetic run in fifty ended in another state."}, "notes": ["The moments are spins alone, and a site's is that within a sphere whose radius is about 0.4 of its atom's shortest bond.", "The values with spin–orbit coupling rest on a further run, with no atom moved and the spins started along c. All the others leave it out.", "Moments that are too large can reverse the polarisation's sign, as they do in iron.", "r²SCAN puts the magnetic metals Cr, Fe and Co too low in energy beside many of their compounds, so one that has been made can seem unstable, most of all where that element is among its competing phases.", "In our tests r²SCAN made most magnetic metals' net moments too large, a few by over half. A weak moment can be several times too large, and even a large one may not be real."], "caution": "Some of these results are doubtful; see the notes after them.", "structure": {"cell": {"a": 6.664, "c": 3.853}, "sites": [["Hf", "3f", 0.39, 0, 0], ["Co", "1a", 0, 0, 0], ["Al", "3g", 0.7658, 0, 0.5], ["Ge", "2d", "1/3", "2/3", 0.5]], "relaxed_in": "r²SCAN", "starting_structure": "a calculated one from the Alexandria database"}, "values": {"magnetic_order": "ferromagnetic", "kind_of_order_is_decided_in_this_method": true, "net_moment_μB_per_formula_unit": 1.37, "magnetisation_T": 0.11, "site_moments_μB": {"Hf": 0.06, "Co": 0.93}, "spin_polarisation_at_fermi_level_percent": -5, "with_spin_orbit": {"sizes_of_spin_moments_μB": {"Co": 0.88}, "net_spin_moment_μB_per_formula_unit": 1.24}, "without_it_on_the_same_k_points": {"sizes_of_spin_moments_μB": {"Co": 0.9}, "net_spin_moment_μB_per_formula_unit": 1.23}, "list_of_orders": [{"order": "parallel spins", "energy_meV_per_magnetic_atom": 0}, {"order": "spins opposed in none of the Co–Co pairs at 3.85 Å and 2/3 at 6.66 Å", "energy_meV_per_magnetic_atom": 14.9}, {"order": "spins opposed in half of the Co–Co pairs at 3.85 Å and none at 6.66 Å (0.7 μB on Co)", "energy_meV_per_magnetic_atom": 70}, {"order": "no moments", "energy_meV_per_magnetic_atom": 101}]}, "ground_state": {"method": "r²SCAN", "program": "dft", "energy_above_hull_meV_per_atom": 25}, "notes_on_the_results": {"notes": ["By their coarse meshes of k-points, the list's energies can be several meV off.", "The polarisation is averaged over about 0.1 eV, and is negative since it favours the minority spin.", "This is the lowest state found from six collinear starts. The list's distances and energies, per Co, are from rougher runs with fewer k-points, on the structure relaxed from parallel spins. With the full k-points, and relaxed only where that promised a gain, the best other state lies 14.3 meV per Co higher."]}}